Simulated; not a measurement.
{"formula": "PrAlO3", "space_group": "R-3c", "property": "the elastic constants, and the bulk, shear and Young's moduli", "method": {"name": "small strains, starting from the crystal as relaxed in vdW-DF-cx", "program": "VASP 6.6.1", "run_in": "vdW-DF-cx", "as_run": ["VASP strained the relaxed crystal, in vdW-DF-cx."], "in_general": "The cell is strained slightly along each independent direction, its atoms are relaxed, and the elastic constants are read from the stresses, in the ground state's own method and magnetic order. The moduli are Hill's means for a dense polycrystal at 0 K. They say how a perfect crystal gives at first, and nothing of when it yields or breaks. Our DFT code, VASP or ABINIT gives the forces and stresses, and our own scripts fit the constants to them. Outside our DFT code they also relax the atoms, and they correct VASP's stress for its cutoff.", "caveats": ["Our PAW files hold the 4f electrons of Pr in the core, as those of a trivalent ion, so its 4f moments and levels are left out unless a method treats that shell by name."]}, "notes": ["VASP strained the relaxed crystal, in vdW-DF-cx."], "values": {"bulk_modulus_in_GPa": 199, "shear_modulus_in_GPa": 117, "Young's_modulus_in_GPa": 294}, "structure": {"cell": {"a": 5.352, "c": 12.962}, "sites": [["Pr", "6a", 0, 0, 0.25], ["Al", "6b", 0, 0, 0], ["O", "18e", 0.4551, 0, 0.25]], "relaxed_in": "vdW-DF-cx", "starting_structure": "a calculated one from the Materials Project"}, "notes_on_the_results": {"notes": ["Elastic constants in GPa (atoms relaxed under strains of about 1%, x along a and y in the plane of a and b): C₁₁ = 355, C₁₂ = 138, C₁₃ = 99.8, C₃₃ = 408, C₄₄ = 125, C₁₄ = 39.2.", "A polycrystal, by Hill's mean: bulk modulus 199 GPa, shear modulus 117 GPa, Young's modulus 294 GPa, Poisson's ratio 0.25."]}, "run_times": {"this_calculation": ["The learned potential PET-OMat, finite-difference Hessian to precondition DFT's relaxation, 5 runs (10 atoms): 11 to 12 s each on 4 vCPUs (AMD EPYC), summing to 56 s.", "VASP, vdW-DF-cx relaxation in a fixed cell for the elastic constants, 5 runs (10 atoms, 6×6×6 k-mesh): from 63 s (2 steps) to 4.2 min (5 steps) on 16 vCPUs (Intel Xeon), summing to 14 min.", "Together these used 3.8 vCPU-hours."]}}